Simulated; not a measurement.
{"formula": "PdCuSn4", "space_group": "I4/mcm", "property": "orbital make-up of the electronic states", "method": {"name": "r²SCAN, with Löwdin's projections of the states", "program": "our DFT code", "known_error": "In our tests on 61 crystals, our DFT code and VASP agreed within 0.05 eV on a centre and 1 point on a share nine times in ten, but another choice of orbitals often changes a share by 10 to 60% of itself, and typically moves a centre by 0.1 eV, or by 0.3 for an early metal's d and 0.7 for a metal's p."}, "notes": ["Our DFT code projects the states on free atoms' orbitals, made orthogonal by Löwdin's method, and our own script averages over energy, so counts and shares are approximate.", "A shell's centre is the mean energy of the middle 80% of its filled states, over all its element's atoms, and its marks are the means around their 10% and 90% points. Its count includes its share of the bonds, so a formally empty shell has one too.", "Energies are from the Fermi level, and states are counted down to −12 eV, or −17 for Sn 5s and Sn 5p. A shell may have gaps between its marks, so its centre is a mean and needn't be a level. Weight in a distant band can pull a mark far out, and the centre too.", "Densities of states are of both spins, and are converged to about 5%, except beside narrow peaks and in dips. Those at the Fermi level are averaged over about 0.1 eV, so beside a steep edge they take in its tail.", "The rest of the states lies in shells that aren't named, such as most elements' outer s, or in no orbital, as between the atoms. Most metals' empty p shells aren't projected on, so their neighbours' counts and shares take in part of that weight.", "These states are calculated without spin–orbit coupling, which would split Sn 5p.", "The remaining notes are on the crystal's structure and ground state.", "r²SCAN puts grey tin, the reference for Sn, about 0.1 eV per atom too far below white tin, the metal (against the real difference in Mehl et al., arXiv:2010.07168). So a metal's formation energy can be about 0.1 eV too high for each Sn atom, as our fit to measured intermetallics also finds, with a wide scatter. That changes its energy above the hull only where elemental Sn is a competing phase."], "values": {"filled_shells": {"Pd 4d": {"electrons_per_atom": 9.3, "centre_eV": -3.82, "lower_mark_eV": -5.4, "upper_mark_eV": -2.2}, "Cu 3d": {"electrons_per_atom": 9.8, "centre_eV": -3.22, "lower_mark_eV": -4.1, "upper_mark_eV": -2.4}, "Sn 5s": {"electrons_per_atom": 1.6, "centre_eV": -7.11, "lower_mark_eV": -10.3, "upper_mark_eV": -1.7}, "Sn 5p": {"electrons_per_atom": 2.5, "centre_eV": -3.68, "lower_mark_eV": -8.4, "upper_mark_eV": -0.8}}, "states_at_the_fermi_level_per_eV_per_atom": 0.36, "mean_states_per_eV_per_atom_in_ranges_from_the_fermi_level": {"−1.5 to 0 eV": 0.4, "−0.3 to 0 eV": 0.44, "0 to 0.3 eV": 0.29, "0 to 1.5 eV": 0.42}, "shares_at_the_fermi_level_percent": {"Sn 5p": 54, "Sn 5s": 21, "Pd 4d": 11, "Cu 3d": 4, "the rest": 10}, "states_at_the_fermi_level_per_eV_per_atom_of_its_element": {"Pd 4d": 0.23, "Cu 3d": 0.085, "Sn 5s": 0.11, "Sn 5p": 0.29}}, "structure": {"cell": {"a": 6.61, "c": 11.683}, "sites": [["Pd", "4a", 0, 0, 0.25], ["Cu", "4c", 0, 0, 0], ["Sn", "16l", 0.1616, 0.6616, 0.1296]], "relaxed_in": "r²SCAN", "starting_structure": "a calculated one from the Alexandria database"}, "ground_state": {"method": "r²SCAN", "program": "our DFT code", "energy_above_hull_meV_per_atom": 125, "magnetic_order": "none"}, "notes_on_the_results": {"notes": ["Within 1.5 eV of the Fermi level the density of states, per eV and atom and averaged over about 0.1 eV, is highest (0.51) at +1.05 eV. Within 1.5 eV of the Fermi level it is lowest (0.29) at +0.15 eV."]}, "run_times": {"this_property": ["Our DFT code, r²SCAN single point with density of states (12 atoms, 6×6×6 k-mesh, 12×12×12 k-mesh for the density of states): 20 s on 16 vCPUs (AMD EPYC)."]}}